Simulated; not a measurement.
{"formula": "Co3Cr(PO4)4", "space_group": "Pm", "property": "effective masses", "method": {"name": "r²SCAN+U without spin–orbit coupling or phonons, as the bare bands' conductivity masses, averaged over each edge's carriers at 300 K", "program": "The DFT code and BoltzTraP2 26.3.1"}, "notes": ["A carrier's mass is the harmonic mean over directions.", "The distance to the next band is the least at one k-point, among the states within 0.1 eV of the edge.", "A density-of-states mass is that of one band with both spins which would hold as many carriers.", "The moments are held in their order, which a real crystal may have lost at 300 K. Another order, even of nearly the same energy, can halve or double a heavy mass.", "Values are capped at 50 mₑ. A heavier mass is only rough, and the interpolation's noise can make it far too light.", "These masses can depend strongly on the U, and with the same U two codes differed by a quarter in one of our tests. Real carriers in such a crystal may hop as small polarons, which are left out.", "Coordinates of k are in the reciprocal axes of the conventional cell.", "The remaining notes are on the crystal's structure and ground state.", "In our tests on oxides, the gap in r²SCAN with a U missed measured ones by 0.5 eV on average, and was about as often too wide as too narrow.", "r²SCAN+U can choose the wrong magnetic order, or give one to a crystal that really has none."], "caution": "Some of these results are doubtful; see the notes after them.", "structure": {"cell": {"a": 4.772, "b": 5.754, "c": 9.63, "beta": 91.12}, "sites": [["Co", "1a", 0, 0, 0], ["Co", "1a", 0.3963, 0, 0.4996], ["Co", "1b", 0.4963, 0.5, 0.9629], ["Cr", "1b", 0.8921, 0.5, 0.461], ["P", "1a", 0.5558, 0, 0.8234], ["P", "1a", 0.8377, 0, 0.3204], ["P", "1b", 0.0683, 0.5, 0.1411], ["P", "1b", 0.3292, 0.5, 0.6405], ["O", "1a", 0.1531, 0, 0.3491], ["O", "1a", 0.2425, 0, 0.8511], ["O", "1a", 0.5938, 0, 0.6658], ["O", "1a", 0.7885, 0, 0.1639], ["O", "1b", 0.1203, 0.5, 0.2966], ["O", "1b", 0.2815, 0.5, 0.7967], ["O", "1b", 0.6395, 0.5, 0.6147], ["O", "1b", 0.7526, 0.5, 0.1104], ["O", "2c", 0.2162, 0.2912, 0.0697], ["O", "2c", 0.1696, 0.294, 0.5674], ["O", "2c", 0.7107, 0.2086, 0.8919], ["O", "2c", 0.6906, 0.2096, 0.3918]], "relaxed_in": "r²SCAN+U (U = 2.3 eV on Co and 1 eV on Cr)", "starting_structure": "a calculated one from the Materials Project"}, "values": {"electron_mass_mₑ": 25, "electron_masses_by_direction_mₑ": {"normal to the bc plane": 9.8, "along b": "over 50", "along c": "over 50"}, "electron_density_of_states_mass_mₑ": 11, "effective_density_of_conduction_states_at_300_K_per_cm3": 9e+20, "conduction_bottom_at": "zone-boundary point k = (0.5, 0, 0)", "distance_to_the_next_conduction_band_of_its_spin_eV": 0.0, "distance_to_the_conduction_bottom_of_the_other_spin_eV": 0.06, "hole_mass_mₑ": 5.5, "hole_masses_by_direction_mₑ": {"at 11° from c": 3.2, "at 11° from the normal to the bc plane": 4.6, "along b": 50}, "hole_density_of_states_mass_mₑ": 5.7, "effective_density_of_valence_states_at_300_K_per_cm3": 3.4e+20, "valence_top_at": "near k = (0, 0.18, 0.5)", "distance_to_the_next_valence_band_of_its_spin_eV": 0.02, "distance_to_the_valence_top_of_the_other_spin_eV": 0.64}, "ground_state": {"method": "r²SCAN+U", "program": "dft", "energy_above_hull_meV_per_atom": 46, "magnetic_order": "ferrimagnetic", "kind_of_order_is_decided_in_this_method": false}, "notes_on_the_results": {"notes": ["Electrons, whose edge lies at the zone-boundary point k = (0.5, 0, 0): 9.82 mₑ normal to the bc plane, 98 along b and 140 along c, with a harmonic mean of 25.2. Their density-of-states mass, that of one band with both spins which would hold as many carriers as all their valleys do, is 10.8 mₑ. At the edge's own wavevector, the next band of its spin lies 0.28 eV higher. Among the states within 0.1 eV of the edge, that vertical distance falls to zero. The other spin's edge lies about 0.06 eV higher.", "HSE06 puts the valence top at zone-boundary point k = (0, 0, 0.5), so the holes' masses may differ from these.", "The gap of these bands, 0.97 eV, is well under HSE06's, 2.38, but HSE06 can overstate the gaps of such compounds, so either may be the nearer."], "on_the_method": {"known_error": "We have no test on magnets or on bands as narrow as its electrons' and holes', whose masses depend strongly on the functional and the U, and whose real carriers often hop as small polarons."}}, "run_times": {"this_property": ["r²SCAN+U single point with band energies, 6 runs (24 atoms, 168 k-points, spin-polarised): from 46 s (bands at 1 k-point) to 2.4 min (bands at 320 k-points) on 16 vCPUs (AMD EPYC), summing to 8.7 min.", "BoltzTraP2, band interpolation and Boltzmann transport (24 atoms, 9 bands, 501 irreducible k-points): 8 s on 4 vCPUs (AMD EPYC).", "Together these used 2.3 vCPU-hours."]}}